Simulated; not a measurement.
{"material": "amorphous SiO₂/largely crystalline HfO₂ with an oxide layer of Sn, at 10.9×10¹⁴ cations/cm²", "family": "thinner and thicker dipole layers between amorphous silica and largely crystalline hafnia", "design": {"dopant": "Sn", "codopant": null, "share": 50, "cations": 12}, "added_cations_1e14_per_cm2": {"Sn": 10.88}, "method": "Learned potentials made this structure. NEP89 quenched the two films, and PET-MAD relaxed them, and then, with every mass set to 25 u, melted the middle of the stack at 5000 K, held it at 3200 K for 4.5 ps, cooled it to 1400 K in 9 ps and then to 100 K, and relaxed it. r²SCAN at 500 eV (PAW, Γ point, dipole correction) then relaxed it for up to 12 steps, towards 0.12 eV/Å. Atoms tagged 0 stayed where the potentials put them, and those tagged 2 moved as one body. The undoped stacks' and crystalline oxides' values were calculated beforehand in the DFT code, with the same PAW files. A threshold shift is the vacuum step of a blank, which is the same stack with a layer of HfO₂, less this stack's. The blank's layer has as many cations as this one. What HSE06 adds to the blank is taken from a blank with eight. No cell was tested for whether bonds still join the silica to the hafnia.", "check_against_measurements": "At this dose the method failed its check. With La, Al and Y, mean shifts from the blank were 0.37 V off, where predicting no shift gives 0.29, though the three came out in the measured order. From the stack with no layer, which wasn't the check's zero, they were 0.20 V off. The measured values were interpolated or scaled from other doses, and the other elements and quantities are unchecked at this one. No measured shift was compared for Sn.", "limits": "There is no silicon channel, gate metal or fixed charge, and the layer was put at the interface by hand. The potentials have no explicit long-range electrostatics. PET-MAD's energies favour large dipoles more than r²SCAN's do, so it probably exaggerates differences between layers. The slab's free faces can set its gap. The melt's height is fixed by an assumed volume for each oxide, which the added thickness mostly repeats.", "note": "This is one small glass. Its step scatters from glass to glass by 0.6 to 1.2 V, depending on the layer, so only the mean of many is a prediction. A state's shares are as the DFT code divides it among the atoms, and another division would give other shares.", "zero_of_the_shifts": "The blank only adds HfO₂ to HfO₂, which should shift nothing, yet its vacuum step lies 0.41 ± 0.05 V from that of the stack with no layer, for an unknown cause. So the zero of these shifts is unsure by about that much, and those from the blank were mostly more negative than the measured ones.", "threshold_shift_of_all_cells_V": {"mean": 0.073, "standard_error": 0.07, "cells": 122, "mean_from_the_stack_with_no_layer": 0.473}, "r2SCAN": {"vacuum_step_hafnia_less_silica_eV": -2.405, "slab_gap_eV": 2.403, "highest_filled_state_shares": {"O": 0.96, "Si": 0.03, "Hf": 0.0, "Sn": 0.01}, "lowest_empty_state_shares": {"O": 0.59, "Si": 0.02, "Hf": 0.02, "Sn": 0.37}, "threshold_shift_V": 0.461, "largest_force_left_eV_per_angstrom": 0.08, "dopants": {"Sn": {"effective_coordination_number": 4.98, "oxygen_bond_angstrom": 2.032, "share_of_its_oxygens_on_Si": 0.4, "share_of_its_oxygens_on_Hf": 0.42}}, "Si_O_Si_bridges": 40, "oxygens_on_one_Si": 16, "O_O_bonds": 0}, "structure_from_the_learned_potentials": {"cell_angstrom": [10.5, 10.5, 30.0], "elements": "O O O O O Si Si O O O O O O O Si O O Si O O O Si Si Si Si O O Si O O O Si O Si O O O O O O O Si O O O Si O Si O O Si Si O O Si O Si O O Si Si O O O Si O Si O O Si O Si Hf Hf Hf Hf Hf O O O O Hf O O Hf O Hf Hf Hf O O O O Hf O Hf O O O O O O O O O O O O O O O Hf Hf O Hf O Hf O O O Hf O Hf O O O O Hf O Hf O Hf Hf Hf O O O O O O O O O Hf Sn O O O O Sn Sn O O O O O Sn O O O O Sn Sn O O Sn O Sn O Sn O O Sn O O O O Sn O Sn", "tags": "111011110011111000011110100010110000011011011000010000010010110001100001212121212122212122111222111222212211211212212212111122111111212212212211111111111111111111111111111111111111", "positions_angstrom": [[3.232, 8.347, 12.954], [2.327, 7.414, 10.116], [2.258, 4.794, 9.834], [6.349, 4.383, 5.547], [6.914, 8.918, 9.156], [7.123, 7.628, 12.702], [2.817, 6.024, 10.783], [4.45, 6.037, 10.853], [3.03, 7.819, 5.9], [0.044, 4.913, 8.278], [0.109, 0.545, 9.433], [7.897, 2.496, 11.943], [3.605, 2.334, 14.645], [10.308, 5.75, 15.432], [3.002, 9.881, 13.326], [4.617, 9.996, 6.068], [5.6, 1.878, 5.554], [1.66, 4.864, 8.334], [2.139, 3.711, 7.302], [2.265, 5.827, 12.294], [9.435, 0.687, 13.612], [6.408, 2.902, 11.425], [2.474, 8.772, 9.246], [7.954, 4.515, 5.812], [6.033, 5.856, 10.474], [3.749, 8.804, 8.248], [10.024, 2.492, 7.233], [2.183, 3.877, 5.681], [5.687, 2.102, 10.202], [4.959, 3.397, 7.627], [8.383, 7.438, 13.706], [7.464, 3.528, 15.98], [3.728, 3.622, 5.251], [8.817, 10.15, 5.948], [9.662, 0.844, 5.216], [1.021, 2.878, 5.086], [1.15, 9.013, 8.246], [5.416, 2.796, 12.732], [6.327, 6.382, 8.972], [2.187, 6.271, 7.739], [8.249, 3.402, 17.45], [4.025, 2.04, 13.105], [5.723, 0.973, 8.026], [9.371, 8.726, 9.862], [2.595, 9.933, 10.341], [6.803, 7.678, 8.098], [1.872, 5.429, 5.272], [10.202, 9.527, 8.73], [5.679, 7.827, 6.929], [4.216, 0.394, 12.995], [5.149, 3.364, 5.999], [10.038, 2.383, 5.605], [9.385, 9.998, 7.449], [8.171, 4.303, 7.427], [5.798, 0.552, 6.444], [3.282, 1.878, 9.182], [9.48, 3.697, 8.175], [8.848, 3.365, 5.065], [0.083, 1.935, 11.4], [4.233, 8.568, 6.734], [7.916, 9.385, 10.359], [9.097, 2.907, 9.515], [7.244, 10.468, 6.064], [8.555, 5.945, 5.295], [9.135, 7.288, 6.014], [6.451, 4.348, 10.72], [4.843, 2.135, 8.796], [8.223, 7.359, 7.373], [0.26, 7.228, 6.192], [1.817, 6.752, 6.227], [8.934, 8.699, 5.213], [9.478, 1.508, 10.243], [1.054, 1.477, 24.498], [5.402, 5.071, 20.796], [3.649, 3.228, 23.414], [0.203, 8.463, 20.864], [8.897, 6.727, 23.39], [6.473, 3.263, 21.047], [2.532, 4.976, 23.118], [1.676, 6.834, 17.569], [7.778, 4.978, 23.106], [2.726, 3.22, 19.551], [5.02, 3.232, 24.887], [7.462, 10.222, 24.924], [6.314, 1.476, 24.51], [9.147, 10.381, 21.162], [3.65, 6.729, 23.411], [7.927, 3.342, 19.562], [8.895, 10.227, 23.389], [2.206, 3.225, 24.935], [6.633, 1.741, 19.009], [1.243, 6.612, 21.022], [9.363, 8.536, 19.372], [6.314, 4.977, 24.507], [10.264, 3.227, 24.865], [1.058, 4.975, 24.5], [3.936, 3.174, 21.224], [0.683, 1.017, 16.036], [5.484, 10.389, 16.968], [5.059, 1.484, 22.928], [5.06, 8.478, 22.927], [7.463, 6.728, 24.921], [2.205, 6.728, 24.927], [7.334, 4.986, 15.369], [7.778, 8.477, 23.103], [10.306, 1.481, 22.909], [6.503, 10.249, 20.736], [9.341, 1.717, 19.199], [10.307, 8.481, 22.91], [4.117, 1.433, 19.3], [1.268, 3.245, 21.076], [6.316, 8.475, 24.505], [8.104, 6.767, 19.453], [7.462, 3.228, 24.923], [1.058, 8.478, 24.498], [3.98, 6.793, 21.233], [3.647, 10.23, 23.41], [5.018, 10.23, 24.882], [6.803, 7.695, 16.146], [2.204, 10.228, 24.931], [2.617, 10.338, 19.589], [9.202, 6.69, 21.213], [5.437, 1.488, 20.844], [6.857, 8.477, 18.947], [10.265, 6.728, 24.865], [5.018, 6.729, 24.887], [9.165, 3.26, 21.256], [5.398, 8.47, 20.744], [1.165, 10.298, 21.093], [0.167, 5.398, 17.468], [0.326, 8.582, 15.458], [0.161, 4.934, 20.873], [8.896, 3.228, 23.39], [0.086, 1.522, 20.821], [2.531, 1.48, 23.115], [10.307, 4.976, 22.912], [6.544, 6.836, 20.965], [2.534, 8.481, 23.117], [5.057, 4.982, 22.928], [3.98, 10.143, 21.192], [10.262, 10.233, 24.864], [7.778, 1.477, 23.112], [9.836, 4.57, 12.778], [8.127, 10.207, 19.288], [2.728, 6.659, 19.492], [4.348, 8.035, 18.956], [2.671, 9.955, 17.646], [0.505, 3.399, 17.045], [6.862, 5.072, 19.269], [9.565, 1.816, 17.01], [2.035, 2.556, 15.835], [8.614, 2.638, 15.179], [2.888, 2.451, 12.02], [1.496, 4.879, 19.127], [0.95, 3.164, 14.259], [3.999, 4.994, 19.335], [0.967, 5.13, 13.751], [8.222, 0.483, 10.311], [8.96, 6.556, 17.48], [2.603, 5.691, 14.855], [8.593, 0.138, 17.382], [5.111, 1.706, 17.465], [3.941, 6.936, 14.1], [6.034, 2.822, 16.158], [1.533, 1.53, 19.296], [9.483, 2.651, 13.213], [7.049, 6.623, 11.453], [2.026, 1.257, 10.712], [7.404, 9.031, 11.856], [0.419, 10.267, 14.405], [1.591, 10.475, 12.698], [3.941, 7.811, 15.989], [8.373, 6.672, 15.526], [3.304, 2.764, 17.382], [5.752, 7.361, 13.544], [9.459, 4.962, 19.248], [1.819, 8.476, 19.626], [5.474, 8.475, 17.266], [2.518, 9.952, 14.908], [2.066, 8.539, 16.469]]}, "structure_after_r2SCAN": {"cell_angstrom": [10.5, 10.5, 30.0], "elements": "O O O O O Si Si O O O O O O O Si O O Si O O O Si Si Si Si O O Si O O O Si O Si O O O O O O O Si O O O Si O Si O O Si Si O O Si O Si O O Si Si O O O Si O Si O O Si O Si Hf Hf Hf Hf Hf O O O O Hf O O Hf O Hf Hf Hf O O O O Hf O Hf O O O O O O O O O O O O O O O Hf Hf O Hf O Hf O O O Hf O Hf O O O O Hf O Hf O Hf Hf Hf O O O O O O O O O Hf Sn O O O O Sn Sn O O O O O Sn O O O O Sn Sn O O Sn O Sn O Sn O O Sn O O O O Sn O Sn", "tags": "111011110011111000011110100010110000011011011000010000010010110001100001212121212122212122111222111222212211211212212212111122111111212212212211111111111111111111111111111111111111", "positions_angstrom": [[3.253, 8.406, 12.925], [2.359, 7.44, 10.091], [2.292, 4.805, 9.822], [6.349, 4.383, 5.547], [6.892, 8.964, 9.089], [7.158, 7.84, 12.614], [2.88, 6.055, 10.719], [4.505, 6.051, 10.824], [3.03, 7.819, 5.9], [0.044, 4.913, 8.278], [0.131, 0.546, 9.435], [7.995, 2.535, 11.853], [3.803, 2.38, 14.554], [10.523, 6.186, 15.2], [3.064, 9.972, 13.147], [4.617, 9.996, 6.068], [5.6, 1.878, 5.554], [1.66, 4.864, 8.334], [2.139, 3.711, 7.302], [2.349, 5.922, 12.231], [9.529, 0.99, 13.606], [6.509, 2.965, 11.353], [2.481, 8.8, 9.231], [7.954, 4.515, 5.812], [6.093, 5.917, 10.477], [3.749, 8.804, 8.248], [10.024, 2.492, 7.233], [2.183, 3.877, 5.681], [5.738, 2.212, 10.144], [4.959, 3.397, 7.627], [8.526, 7.805, 13.489], [7.693, 4.063, 15.753], [3.728, 3.622, 5.251], [8.817, 10.15, 5.948], [9.662, 0.844, 5.216], [1.021, 2.878, 5.086], [1.15, 9.013, 8.246], [5.538, 2.84, 12.662], [6.361, 6.387, 8.965], [2.187, 6.271, 7.739], [8.515, 3.969, 17.2], [4.146, 2.089, 12.984], [5.723, 0.973, 8.026], [9.339, 8.768, 9.868], [2.652, 9.965, 10.315], [6.803, 7.678, 8.098], [1.872, 5.429, 5.272], [10.202, 9.527, 8.73], [5.679, 7.827, 6.929], [4.301, 0.445, 12.802], [5.149, 3.364, 5.999], [10.038, 2.383, 5.605], [9.385, 9.998, 7.449], [8.171, 4.303, 7.427], [5.798, 0.552, 6.444], [3.302, 1.905, 9.155], [9.48, 3.697, 8.175], [8.848, 3.365, 5.065], [0.152, 2.042, 11.308], [4.233, 8.568, 6.734], [7.881, 9.477, 10.268], [9.097, 2.94, 9.515], [7.244, 10.468, 6.064], [8.555, 5.945, 5.295], [9.135, 7.288, 6.014], [6.595, 4.443, 10.753], [4.863, 2.157, 8.768], [8.223, 7.359, 7.373], [0.26, 7.228, 6.192], [1.817, 6.752, 6.227], [8.934, 8.699, 5.213], [9.508, 1.541, 10.203], [1.383, 2.055, 24.215], [5.707, 5.635, 20.518], [3.977, 3.805, 23.13], [0.485, 9.029, 20.577], [9.226, 7.305, 23.107], [6.79, 3.831, 20.789], [2.861, 5.554, 22.835], [1.908, 7.317, 17.383], [8.106, 5.556, 22.823], [3.017, 3.768, 19.277], [5.348, 3.809, 24.604], [7.79, 10.799, 24.64], [6.642, 2.054, 24.227], [9.458, 10.933, 20.885], [3.978, 7.307, 23.128], [8.21, 3.901, 19.293], [9.224, 10.805, 23.106], [2.534, 3.803, 24.652], [6.877, 2.334, 18.72], [1.544, 7.169, 20.734], [9.65, 9.095, 19.081], [6.643, 5.555, 24.224], [10.592, 3.805, 24.582], [1.387, 5.552, 24.217], [4.259, 3.735, 20.93], [0.901, 1.418, 15.9], [5.725, 10.914, 16.664], [5.387, 2.061, 22.645], [5.388, 9.055, 22.644], [7.791, 7.305, 24.638], [2.533, 7.305, 24.644], [7.582, 5.51, 15.134], [8.107, 9.054, 22.82], [10.635, 2.058, 22.626], [6.806, 10.832, 20.469], [9.609, 2.253, 18.923], [10.635, 9.059, 22.627], [4.398, 1.968, 19.022], [1.583, 3.79, 20.819], [6.644, 9.052, 24.222], [8.388, 7.334, 19.187], [7.791, 3.806, 24.64], [1.386, 9.056, 24.215], [4.283, 7.368, 20.964], [3.976, 10.808, 23.127], [5.347, 10.808, 24.599], [7.091, 8.242, 15.983], [2.532, 10.806, 24.648], [2.908, 10.895, 19.333], [9.511, 7.264, 20.93], [5.734, 2.068, 20.557], [7.119, 9.037, 18.701], [10.594, 7.306, 24.582], [5.347, 7.307, 24.604], [9.482, 3.821, 20.976], [5.704, 9.044, 20.479], [1.466, 10.854, 20.825], [0.43, 5.857, 17.222], [0.423, 8.998, 15.463], [0.466, 5.474, 20.599], [9.224, 3.806, 23.107], [0.382, 2.078, 20.536], [2.859, 2.057, 22.832], [10.635, 5.553, 22.629], [6.84, 7.402, 20.701], [2.862, 9.059, 22.834], [5.385, 5.56, 22.644], [4.286, 10.712, 20.919], [10.591, 10.811, 24.581], [8.106, 2.054, 22.829], [9.931, 4.801, 12.618], [8.402, 10.741, 19.027], [3.017, 7.211, 19.242], [4.619, 8.604, 18.718], [2.962, 10.515, 17.387], [0.745, 3.866, 16.808], [7.151, 5.638, 19.006], [9.781, 2.329, 16.749], [2.261, 2.952, 15.643], [8.79, 3.091, 14.979], [2.967, 2.504, 11.955], [1.778, 5.381, 18.864], [1.132, 3.418, 14.066], [4.282, 5.57, 19.073], [1.056, 5.367, 13.607], [8.224, 0.559, 10.206], [9.248, 7.066, 17.242], [2.774, 5.782, 14.8], [8.774, 0.684, 17.124], [5.339, 2.221, 17.17], [4.071, 7.096, 14.121], [6.235, 3.427, 15.949], [1.815, 2.081, 19.023], [9.597, 2.899, 13.021], [7.066, 6.765, 11.432], [2.072, 1.3, 10.659], [7.283, 9.227, 11.746], [0.552, 10.608, 14.321], [1.635, 10.562, 12.547], [4.124, 8.183, 15.885], [8.618, 7.187, 15.337], [3.556, 3.315, 17.138], [5.862, 7.569, 13.561], [9.744, 5.502, 18.991], [2.088, 9.035, 19.331], [5.696, 9.01, 17.003], [2.631, 10.214, 14.727], [2.256, 9.025, 16.358]]}, "run_times": ["melt and quench of 2 cells with the learned potential PET-MAD, 64 runs (180 atoms): 2,368 to 6,278 s each on 4 vCPUs (AMD EPYC, Intel Xeon).", "r²SCAN relaxation, 126 runs (180 atoms): 95 to 953 s each on 16 vCPUs (AMD EPYC, Intel Xeon).", "HSE06 single point, 4 runs (180 atoms): 495 to 912 s each on 16 vCPUs (AMD EPYC, Intel Xeon)."]}